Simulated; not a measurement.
{"formula": "Nb2Fe3Ni", "space_group": "P6_3/mmc", "property": "orbital make-up of the electronic states", "method": {"name": "r²SCAN, with Löwdin's projections of the states", "program": "our DFT code", "known_error": "In our tests on 61 crystals, our DFT code and VASP agreed within 0.05 eV on a centre and 1 point on a share nine times in ten, but another choice of orbitals often changes a share by 10 to 60% of itself, and typically moves a centre by 0.1 eV, or by 0.3 for an early metal's d and 0.7 for a metal's p."}, "notes": ["Our DFT code projects the states on free atoms' orbitals, made orthogonal by Löwdin's method, and our own script averages over energy, so counts and shares are approximate.", "A shell's centre is the mean energy of the middle 80% of its filled states, over all its element's atoms, and its marks are the means around their 10% and 90% points. Its count includes its share of the bonds, so a formally empty shell has one too.", "Energies are from the Fermi level, and states are counted down to −12 eV, or −17 for Nb 4d. A shell may have gaps between its marks, so its centre is a mean and needn't be a level. Weight in a distant band can pull a mark far out, and the centre too.", "Densities of states are of both spins, and are converged to about 5%, except beside narrow peaks and in dips. Those at the Fermi level are averaged over about 0.1 eV, so beside a steep edge they take in its tail.", "The rest of the states lies in shells that aren't named, such as most elements' outer s, or in no orbital, as between the atoms. Most metals' empty p shells aren't projected on, so their neighbours' counts and shares take in part of that weight.", "The remaining notes are on the crystal's structure and ground state.", "r²SCAN puts the magnetic metals Cr, Fe and Co too low in energy beside many of their compounds, so one that has been made can seem unstable, most of all where that element is among its competing phases.", "r²SCAN can give a metal moments that are too large, or that the real one lacks, and can choose the wrong order."], "structure": {"cell": {"a": 4.799, "c": 7.989}, "sites": [["Nb", "4f", "1/3", "2/3", 0.0588], ["Fe", "6h", 0.8311, 0.6622, 0.25], ["Ni", "2a", 0, 0, 0]], "relaxed_in": "r²SCAN", "starting_structure": "a calculated one from the Alexandria database"}, "values": {"filled_shells": {"Nb 4d": {"electrons_per_atom": 4.4, "centre_eV": -2.41, "lower_mark_eV": -4.8, "upper_mark_eV": -0.4}, "Fe 3d": {"electrons_per_atom": 6.7, "centre_eV": -2.72, "lower_mark_eV": -4.6, "upper_mark_eV": -0.8}, "Ni 3d": {"electrons_per_atom": 8.8, "centre_eV": -2.29, "lower_mark_eV": -3.9, "upper_mark_eV": -0.6}}, "states_at_the_fermi_level_per_eV_per_atom": 0.93, "mean_states_per_eV_per_atom_in_ranges_from_the_fermi_level": {"−1.5 to 0 eV": 1.11, "−0.3 to 0 eV": 0.99, "0 to 0.3 eV": 1.03, "0 to 1.5 eV": 1.03}, "shares_at_the_fermi_level_percent": {"Nb 4d": 39, "Fe 3d": 35, "Ni 3d": 17, "the rest": 9}, "states_at_the_fermi_level_per_eV_per_atom_of_its_element": {"Nb 4d": 1.09, "Fe 3d": 0.65, "Ni 3d": 0.95}}, "ground_state": {"method": "r²SCAN", "program": "our DFT code", "energy_above_hull_meV_per_atom": 15, "magnetic_order": "antiferromagnetic"}, "notes_on_the_results": {"notes": ["Within 1.5 eV of the Fermi level the density of states, per eV and atom and averaged over about 0.1 eV, is highest (1.59) at −1.40 eV. Within 1.5 eV of the Fermi level it is lowest (0.74) at +1.05 eV."]}, "run_times": {"this_property": ["Our DFT code, r²SCAN single point with density of states (12 atoms, 405 k-points, 2,304-point k-mesh for the density of states, spin-polarised): 79 s on 16 vCPUs (AMD EPYC)."]}}